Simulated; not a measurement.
{"formula": "Ba3Sr2Pt", "space_group": "Immm", "property": "electric field gradients and quadrupole couplings", "method": {"name": "r²SCAN", "program": "our DFT code", "known_error": "In our tests on 74 crystals, none a known magnet or with a U, 83 quadrupole couplings lay typically 10% from the measured ones, but small ones can be far off, and in four salts with nearly degenerate d orbitals Fe's Mössbauer splittings were mostly 1.6 to 3 times too large."}, "notes": ["The gradients are for atoms at rest. Vzz is the tensor's principal value of largest size. A coupling is the size of eQVzz/h, for the isotope's tabulated quadrupole moment Q (Stone, IAEA, INDC(NDS)-0833, 2021). A site's number counts its element's sites in the structure's order. The gradients are calculated with harder PAW data than usual, which can change the gradients at elements other than Pt by about a tenth.", "Spin–orbit coupling is left out, which can move the gradients at and beside Pt. In our tests it moved some heavy elements' by next to nothing, and Bi's in Bi₂Se₃ by over half.", "The gradient at Pt is what is left of large parts that cancel. In our repeats of gradients over 0.3 × 10²¹ V/m² that passed our other checks, our DFT code's and VASP's sizes differed by over a quarter at 3 of 36 sites of Pd and 12 of 55 of Pt.", "The gradients are those of the magnetic state, whose order, uneven filling of the orbitals or slight distortion can give a site a gradient or an asymmetry that the structure's symmetry forbids. Where it makes a site's atoms differ, the largest is given. An NQR line leaves out the hyperfine field of that order, which would split it."], "caution": "Some of these results are doubtful; see the notes after them.", "structure": {"cell": {"a": 4.512, "b": 6.292, "c": 22.51}, "sites": [["Ba", "2a", 0, 0, 0], ["Ba", "4i", 0, 0, 0.4039], ["Sr", "4i", 0, 0, 0.204], ["Pt", "2d", 0.5, 0, 0.5]], "relaxed_in": "r²SCAN", "starting_structure": "a calculated one from the Alexandria database"}, "values": {"sites": {"Ba1": {"Vzz_1e21_V_per_m2": -10.0, "asymmetry": 0.49, "isotope": "137Ba", "quadrupole_coupling_size_MHz": 57.2, "highest_NQR_line_MHz": 29.7}, "Ba2": {"Vzz_1e21_V_per_m2": 3.5, "asymmetry": 0.22, "isotope": "137Ba", "quadrupole_coupling_size_MHz": 20.0, "highest_NQR_line_MHz": 10.1}, "Sr": {"Vzz_1e21_V_per_m2": -1.24, "asymmetry": 0.03, "isotope": "87Sr", "quadrupole_coupling_size_MHz": 9.17, "highest_NQR_line_MHz": 1.53}}}, "ground_state": {"method": "r²SCAN", "program": "our DFT code", "energy_above_hull_meV_per_atom": 37, "magnetic_order": "ferromagnetic", "kind_of_order_is_decided_in_this_method": false}, "notes_on_the_results": {"notes": ["At Pt, a coarser mesh of k-points changes the gradient by 7%.", "By Löwdin's projections, Pt's d orbitals hold 9.19 electrons, and dxy + dx²−y² − (dxz + dyz)/2 − dz² is 0.00, with z along the axis of Vzz. These counts move charge from anions to cations, so they compare only between sites with like neighbours, and to about 0.03 electron. A positive imbalance makes Vzz more positive, but uneven p orbitals, which aren't counted, often outweigh it.", "At Ba1, Ba2 and Sr, a coarser mesh of k-points may change the gradient by up to a quarter, or by 0.04 × 10²¹ V/m² where it is small.", "The remaining notes are on the crystal's structure and ground state.", "The magnetic order is undecided, since a rougher run with opposed spins, which are slight within the atomic spheres, ended near or below parallel spins and wasn't followed up. DFT often gives a metal weak moments that the real one lacks, so this one's may not be real."]}, "run_times": {"this_property": ["Our DFT code, r²SCAN single point with electric field gradients, 2 runs (6 atoms, spin-polarised, 800 eV cutoff): 3.0 min (560 k-points) and 4.2 min (1,280 k-points) on 16 vCPUs (AMD EPYC).", "Our DFT code, r²SCAN single point (6 atoms, 336 k-points, spin-polarised): 55 s on 16 vCPUs (AMD EPYC).", "Together these used 2.2 vCPU-hours."]}}